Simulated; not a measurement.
{"formula": "Cu2MgSiTeSe3", "space_group": "Cm", "property": "point defect", "of": {"defect": "Al on Si's site"}, "method": {"name": "r²SCAN supercell at one k-point, searched from several starting structures in PBEsol, corrected for its size, and set against HSE06's band edges", "program": "VASP 6.6.1, with our DFT code for the band edges and the permittivity, and pydefect 0.10.1 for the correction", "known_error": "Twenty-four acceptors' levels were 0.26 eV from measured ones on average, and mostly too deep; formation energies were 0.5 eV off for Schottky and Frenkel pairs, nearly all in halides, and a like calculation of neutral oxygen vacancies was 0.8 eV off."}, "notes": ["Charges from +1 to −1 were calculated, in a supercell of 48 atoms whose images lie 10.7 Å apart. There, at one mean-value k-point, away from Γ, VASP relaxed eight defect structures with PBEsol, and then, with r²SCAN, the best at each charge that the defect held. A relaxation stops, often at its first step in the second functional, once it is predicted to gain under 4 meV more in the first or 8 meV in the second, and that gain is counted. One that runs out of steps may have up to 50 meV left. The size correction (after Kumagai and Oba) uses a static permittivity of 9.5 to 10.0 by axis.", "Only the nearest neighbours are listed, so longer bonds may be left out.", "The remaining notes are on the crystal's structure and ground state.", "r²SCAN puts Cu's and Ag's filled d levels too high, so such a compound's gap is typically 0.6 to 1.1 eV too narrow, and can close."], "caution": "Some of these results are doubtful; see the notes after them.", "structure": {"cell": {"a": 8.221, "b": 8.182, "c": 6.846, "beta": 125.95}, "sites": [["Cu", "4b", 0, 0.2374, 0], ["Mg", "2a", 0.4959, 0, 0.4671], ["Si", "2a", 0.9797, 0, 0.4823], ["Te", "2a", 0.3571, 0, 0.7535], ["Se", "2a", 0.885, 0, 0.7397], ["Se", "4b", 0.3611, 0.2746, 0.2292]], "relaxed_in": "r²SCAN", "starting_structure": "a calculated one from the Open Quantum Materials Database"}, "values": {"host_band_gap_eV": 1.78, "stable_charges": [0, -1], "transition_levels": [{"charges": "0/-1", "above_valence_band_eV": 0.08, "below_conduction_band_eV": 1.7, "kind": "shallow acceptor"}], "formation_energy_with_fermi_level_at_valence_band_top_eV": {"0": 0.91, "-1": 0.99}, "formation_energy_with_fermi_level_in_mid_gap_eV": 0.1, "growth_for_these_energies": {"favours_the_defect": "most", "chemical_potentials_from_elements_at_0_K_eV": {"Al": -1.75, "Si": -0.33}, "in_equilibrium_with": ["the phases into which the crystal would decompose, in its place", "solid Cu₄Si from our own calculations", "solid Cu₃SiSe₄ from OQMD", "solid SiSe₂ (structure by analogy)", "solid CuAlSe₂ from the Materials Project"]}}, "ground_state": {"method": "r²SCAN", "program": "our DFT code", "energy_above_hull_meV_per_atom": 49, "magnetic_order": "none"}, "notes_on_the_results": {"notes": ["Aligned by the mean electrostatic potential, HSE06's valence-band top lies 0.58 eV below r²SCAN's, and its conduction-band bottom 0.08 eV above r²SCAN's, whose gap is 1.12 eV with the supercell's settings. These values leave out spin–orbit coupling, which narrows the ground state's gap by 0.04 eV. Unless it is said below, a deep level stays put while those edges move, so its depth changes by that edge's shift.", "The level (0/−1) is shallow: no deeper state of its hole was found by a search that began in PBEsol, and a hydrogen-like model with a calculated band mass of 0.56 free-electron masses binds it by roughly 0.08 eV.", "At a charge of −1, it has 3 Se at 2.38 Å and 1 Te at 2.58 Å, where Si had 3 Se at 2.31 Å and 1 Te at 2.51 Å.", "These energies put the crystal 49 meV per atom above its competing phases of other formulas, so it is taken as level with them, which narrows the chemical potentials' range or fixes them.", "With the Fermi level less than 0.78 eV below the conduction-band bottom its energy is below zero, so it would form until it had pushed the Fermi level back."]}, "run_times": {"this_property": ["Our DFT code, r²SCAN single point (8 atoms, 60 k-points): 10 s on 4 vCPUs (AMD EPYC).", "Our DFT code, HSE06 single point with band energies (8 atoms, 75 k-points, bands at 4 k-points): 1.7 min on 16 vCPUs (AMD EPYC).", "Our DFT code, r²SCAN single point with band energies (8 atoms, 5×5×5 k-mesh, bands at 4 k-points): 16 s on 4 vCPUs (AMD EPYC).", "Our DFT code, r²SCAN DFPT Γ-point phonons, permittivity and Born charges with their ground state (8 atoms, 128 k-points, 432-point k-mesh for the density and further k-points of its own for the field's response): 2.3 min on 16 vCPUs (AMD EPYC).", "pydefect, finite-size charge corrections, 8 runs: 3 to 5 s each on 4 vCPUs (Intel Xeon), summing to 29 s.", "Its runs, timed or not, include those on the perfect crystal, and any on an element, but not those behind its hull of competing phases."]}}